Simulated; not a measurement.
{"formula": "ZnMnCr4S8", "space_group": "F-43m", "property": "relaxed structure and formation energy", "method": {"name": "r²SCAN", "program": "dft", "known_error": "On compounds other than oxides and halides in our tests, it missed measured formation enthalpies by 0.06 eV per atom and volumes by 1.6% on average. Its competing phases and elements may have used any of our builds. Put on one zero, their energies agreed within 0.13 meV per atom in nine of ten, but about one magnetic run in fifty ended in another state."}, "notes": ["A learned potential took the relaxation's first steps, and DFT finished it. No distortion of lower symmetry was looked for, except any that an order of spins or orbitals brings, so the crystal may be unstable against one.", "The hull is built from a list of measured and predicted phases of these elements, in the same method. Most of those were relaxed by a learned potential and then loosely by DFT, which in a few left the potential's cell as it was.", "In our tests the cohesive energies of 22 transition metals missed by 0.4 eV per atom on average, and a compound carries its elements' errors in proportion.", "A label such as S1 counts that element's sites, in the structure's order.", "Our list of phases has no other structure of this formula, so none was compared.", "The relaxed crystal is itself among the listed phases, one from the Materials Project.", "r²SCAN can choose the wrong magnetic order, or give one to a crystal that really has none."], "caution": "Some of these results are doubtful; see the notes after them.", "values": {"formation_energy_eV_per_atom": -1.089, "energy_above_hull_meV_per_atom": 1, "cohesive_energy_eV_per_atom": 4.11, "band_gap_eV": 0.99, "gap_is_direct": true, "least_direct_gap_eV": 0.99, "density_g_per_cm3": 3.83, "volume_Å3_per_atom": 18.1, "magnetic_order": "ferrimagnetic", "kind_of_order_is_decided_in_this_method": true, "net_moment_μB_per_formula_unit": 7.0, "dimensions_of_bonding": 3, "is_polar": false, "nearest_neighbours_Å": {"Zn–S": 2.35, "Mn–S": 2.37, "Cr–S": 2.4}, "neighbours": {"Zn": "4 S at 2.35 Å [ZnS₄ tetrahedron]", "Mn": "4 S at 2.37 Å [MnS₄ tetrahedron]", "Cr": "6 S (3 at 2.40 and 3 at 2.42 Å) [CrS₆ octahedron, angles 85 to 95°]", "S1": "1 Mn at 2.37 Å and 3 Cr at 2.40 Å", "S2": "1 Zn at 2.35 Å and 3 Cr at 2.42 Å"}, "shortest_distances_of_other_pairs_Å": {"Cr–Cr": 3.54}, "lowest_mixture_of_other_formulas": [{"formula": "MnCr2S4", "space_group": "Fd-3m", "share_of_atoms": 0.5, "formation_energy_eV_per_atom": -1.108, "structure_is_from": "the Materials Project"}, {"formula": "ZnCr2S4", "space_group": "Fd-3m", "share_of_atoms": 0.5, "formation_energy_eV_per_atom": -1.072, "structure_is_from": "the Materials Project"}], "energy_above_that_mixture_meV_per_atom": 1}, "structure": {"cell": {"a": 10.045}, "sites": [["Zn", "4a", 0, 0, 0], ["Mn", "4c", 0.25, 0.25, 0.25], ["Cr", "16e", 0.6246, 0.6246, 0.6246], ["S", "16e", 0.3861, 0.3861, 0.3861], ["S", "16e", 0.8651, 0.8651, 0.8651]], "relaxed_in": "r²SCAN", "before_relaxation": {"source": "a calculated one from the Materials Project", "space_group": "F-43m", "cell": {"a": 10.09}, "sites": [["Zn", "4a", 0, 0, 0], ["Mn", "4c", 0.25, 0.25, 0.25], ["Cr", "16e", 0.6253, 0.6253, 0.6253], ["S", "16e", 0.3857, 0.3857, 0.3857], ["S", "16e", 0.8646, 0.8646, 0.8646]]}}, "notes_on_the_results": {"notes": ["Through its 4 S, Zn shares corners with 12 Cr. Through its 4 S, Mn shares corners with 12 Cr. Through its 6 S, Cr shares edges with 6 Cr, and corners with 3 Zn and 3 Mn.", "The formation energy is relative to hcp Zn, antiferromagnetic δ-Mn (lower in r²SCAN than its usual form), antiferromagnetic bcc Cr and orthorhombic S₈.", "The band gap is direct, at Γ. Both edges of the gap belong to the minority spin.", "Without a U, the gap in r²SCAN of a compound with moments on an open d shell can be several times too narrow."]}, "run_times": {"relaxation_and_ground_state": ["r²SCAN single point, 10 runs (spin-polarised): from 12 s (14 atoms, 4×4×4 k-mesh, light settings) to 41 s (14 atoms, 4×4×4 k-mesh) on 4 vCPUs, summing to 3.4 min.", "r²SCAN single point, 2 runs (28 atoms, 32 k-points, spin-polarised, light settings): 11 to 13 s each on 16 vCPUs (AMD EPYC).", "r²SCAN relaxation, 2 runs (14 atoms, 4×4×4 k-mesh, spin-polarised): 25 s (4 steps) and 33 s (5 steps) on 4 vCPUs.", "r²SCAN relaxation (28 atoms, 36 k-points, spin-polarised, 5 steps): 27 s on 16 vCPUs (AMD EPYC).", "r²SCAN single point with band energies (14 atoms, 6×6×6 k-mesh, bands at 33 k-points, spin-polarised): 16 s on 16 vCPUs (AMD EPYC).", "r²SCAN single point with band energies (14 atoms, 6×6×6 k-mesh, bands at 2 k-points, spin-polarised): 21 s on 4 vCPUs (AMD EPYC).", "Together these used 37 vCPU-minutes."]}}